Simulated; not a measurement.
{"formula": "Ba3Pt3Zn", "space_group": "Cmcm", "property": "relaxed structure and formation energy", "method": {"name": "r²SCAN", "program": "our DFT code", "known_error": "On alloys and other crystals with few anions or none in our tests, it missed measured formation enthalpies by 0.05 eV per atom and volumes by 1.5% on average. Its competing phases and elements may have used any of our builds. Put on one zero, their energies agreed within 0.13 meV per atom in nine of ten, but about one magnetic run in fifty ended in another state."}, "notes": ["A learned potential took the relaxation's first steps, and DFT finished it. No distortion of lower symmetry was looked for, except any that an order of spins or orbitals brings, so the crystal may be unstable against one.", "The values with spin–orbit coupling rest on a further run, with no atom moved. All the others leave it out. In our tests on six compounds, our DFT code and VASP differed by 0.01 eV per atom on average in the coupling's effect on the formation energy.", "The hull is built from a list of measured and predicted phases of these elements, in the same method. Most of those were relaxed by a learned potential and then loosely by DFT, which in a few left the potential's cell as it was.", "In our tests the cohesive energies of 22 transition metals missed by 0.4 eV per atom on average, and a compound carries its elements' errors in proportion.", "The states at the Fermi level are averaged over about 0.1 eV.", "A label such as Ba1 counts that element's sites, in the structure's order.", "The formation energy is relative to bcc Ba, fcc Pt and hcp Zn.", "Our list of phases has no other structure of this formula, so none was compared."], "values": {"formation_energy_eV_per_atom": -0.773, "energy_above_hull_meV_per_atom": 54, "cohesive_energy_eV_per_atom": 4.29, "band_gap_eV": 0.0, "states_at_fermi_level_per_eV_per_atom": 0.55, "unenhanced_sommerfeld_coefficient_mJ_per_K2_per_mol_of_atoms": 1.29, "density_g_per_cm3": 9.27, "volume_Å3_per_atom": 27.19, "magnetic_order": "none", "formation_energy_with_spin_orbit_eV_per_atom": -0.735, "band_gap_with_spin_orbit_eV": 0.0, "states_at_fermi_level_with_spin_orbit_per_eV_per_atom": 0.54, "dimensions_of_bonding": 3, "is_polar": false, "nearest_neighbours_Å": {"Pt–Zn": 2.64, "Pt–Pt": 2.79, "Ba–Pt": 3.1}, "neighbours": {"Ba1": "7 Pt (2 at 3.10, 4 at 3.48 and 1 at 3.59 Å, the nearest two 93° apart), 2 Zn at 3.70 Å and 6 Ba (2 at 3.85 and 4 at 3.99 Å)", "Ba2": "6 Pt (3 at 3.28, 2 at 3.31 and 1 at 3.35 Å), 3 Zn (1 at 3.53 and 2 at 3.75 Å) and 5 Ba (1 at 3.85, 2 at 3.90 and 2 at 3.99 Å)", "Pt1": "2 Pt at 2.86 Å and 7 Ba (2 at 3.10, 4 at 3.28 and 1 at 3.59 Å)", "Pt2": "2 Zn at 2.64 Å, 2 Pt at 2.79 and 2.86 Å and 6 Ba at 3.28 to 3.48 Å", "Zn": "4 Pt at 2.64 Å and 8 Ba (2 at 3.53, 2 at 3.70 and 4 at 3.75 Å) [icosahedron]"}, "lowest_mixture_of_other_formulas": [{"formula": "BaPt", "space_group": "P6_3/mmc", "share_of_atoms": 0.571, "formation_energy_eV_per_atom": -0.893, "structure_is_from": "the Materials Project"}, {"formula": "BaPtZn", "space_group": "P6_3/mmc", "share_of_atoms": 0.429, "formation_energy_eV_per_atom": -0.738, "structure_is_from": "OQMD"}], "energy_above_that_mixture_meV_per_atom": 54}, "structure": {"cell": {"a": 4.489, "b": 11.458, "c": 14.803}, "sites": [["Ba", "4c", 0, -0.0042, 0.25], ["Ba", "8f", 0, 0.2758, 0.1059], ["Pt", "4c", 0, 0.6822, 0.25], ["Pt", "8f", 0, 0.4339, 0.5791], ["Zn", "4a", 0, 0, 0]], "relaxed_in": "r²SCAN", "before_relaxation": {"source": "a guess, made by putting other elements into a known structure and scaling its cell", "space_group": "Cmcm", "cell": {"a": 4.543, "b": 11.37, "c": 14.891}, "sites": [["Ba", "4c", 0, 0.0005, 0.25], ["Ba", "8f", 0, 0.283, 0.1051], ["Pt", "4c", 0, 0.6971, 0.25], ["Pt", "8f", 0, 0.427, 0.5834], ["Zn", "4a", 0, 0, 0]]}}, "notes_on_the_results": {"notes": ["No lower state came from starting with parallel spins."]}, "run_times": {"relaxation_and_ground_state": ["The learned potential PET-MAD, first guess at the structure, which DFT may not use (14 atoms): 21 s on 4 vCPUs (AMD EPYC).", "Our DFT code, r²SCAN single point, 2 runs (14 atoms): 22 s (96 k-points, light settings) and 29 s (24 k-points, spin-polarised) on 4 vCPUs (Intel Xeon).", "Our DFT code, r²SCAN single point, 3 runs (14 atoms): from 16 s to 20 s (both of those: 96 k-points, spin-polarised, light settings) on 16 vCPUs (Intel Xeon), summing to 56 s.", "Our DFT code, r²SCAN relaxation (14 atoms, 120 k-points, 5 steps): 34 s on 16 vCPUs (Intel Xeon).", "Our DFT code, r²SCAN single point with band energies (14 atoms, 180 k-points, bands at 124 k-points): 28 s on 16 vCPUs (Intel Xeon).", "Our DFT code, r²SCAN single point with density of states (14 atoms, 54 k-points, 432-point k-mesh for the density of states): 26 s on 16 vCPUs (Intel Xeon).", "Our DFT code, r²SCAN+SOC single point with density of states (14 atoms, 54 k-points, 432-point k-mesh for the density of states): 58 s on 16 vCPUs (Intel Xeon).", "Together these used 59 vCPU-minutes."]}}